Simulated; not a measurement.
{"formula": "CsLi6TaO6", "space_group": "R-3m", "property": "refractive index and optical absorption", "method": {"name": "r²SCAN by independent particles, moved to HSE06's gap, without excitons, local fields, phonons or spin–orbit coupling", "program": "dft", "known_error": "In our tests on 54 crystals with direct gaps over 1.2 eV, it missed the refractive index measured below the gap by 3% on average, while Abbe numbers were about a quarter too high, and absorption near the edge was often only half the measured."}, "notes": ["The onsets share the error of HSE06's gap. In our tests on 35 oxides of early transition metals to which it gave over 4 eV, HSE06's gap was always wider than the measured one, mostly an edge of absorption, by 1.0 eV on average.", "The remaining notes are on the crystal's structure and ground state.", "In a wide-gap oxide of Ti, V, Nb, Ta, Mo or W, the gap in r²SCAN is typically 0 to 15% below the measured edge of absorption, by our tests."], "caution": "Some of these results are doubtful; see the notes after them.", "values": {"refractive_index_at_long_wavelengths": 1.84, "electronic_permittivity": 3.39, "refractive_index_at_589_nm": 1.87, "refractive_index_at_589_nm_by_polarisation": {"across c": 1.88, "along c": 1.84}, "birefringence_at_long_wavelengths": 0.038, "birefringence_at_589_nm": 0.04, "abbe_number": 43, "onset_of_direct_absorption_at_1_per_μm_eV": 6.43, "onset_above_band_gap_eV": 0.44, "onset_of_direct_absorption_at_10_per_μm_eV": 6.56, "direct_absorption_at_589_nm_per_μm": 0, "efficiency_of_an_ideal_solar_cell_0.5_μm_thick_by_direct_absorption_percent": 0.0}, "structure": {"cell": {"a": 8.326, "c": 7.35}, "sites": [["Cs", "3a", 0, 0, 0], ["Li", "18g", 0.3419, 0, 0.5], ["Ta", "3b", 0, 0, 0.5], ["O", "18h", 0.1175, 0.8825, 0.6498]], "relaxed_in": "r²SCAN", "starting_structure": "a calculated one, made by putting other elements into a structure from the Materials Project or the Crystallography Open Database and relaxing it with the learned potential PET-OMat"}, "ground_state": {"method": "r²SCAN", "program": "dft", "energy_above_hull_meV_per_atom": 8, "magnetic_order": "none"}, "notes_on_the_results": {"notes": ["Every transition is moved up by 1.15 eV, which makes the least direct gap 6.35 eV, as in HSE06. The band gap in HSE06 is 5.99 eV, and without phonons nothing is absorbed between the two.", "The transition across r²SCAN's least direct gap, at Γ, is forbidden or nearly so: its Kane energy 2|p|²/m is under 0.01 eV. The first transition at that point whose mean Kane energy is 1 eV or more lies 0.14 eV higher.", "Some polarisation reaches 1 per μm at 6.42 eV, and at 6.50 eV all of them do, a spread of 0.08 eV. By axis, it is first reached at 6.42 eV across c and 6.50 eV along c.", "Up to 13 eV, the mean ε₂, smoothed by 0.1 eV, has peaks of 5.1 at 7.4 eV, 5.4 at 9.7 eV and 3.5 at 11.4 eV.", "Spin–orbit coupling, which is left out, narrows the least direct gap by 0.14 eV, and may move the onsets by as much."]}, "run_times": {"this_property": ["HSE06 single point with band energies (14 atoms, 54 k-points, bands at 3 k-points): 20 s on 16 vCPUs (Intel Xeon).", "r²SCAN single point with independent-particle optics (14 atoms, 128 k-points, 79 bands, k·p interpolation between the k-points): 39 s on 4 vCPUs (Intel Xeon).", "r²SCAN single point with independent-particle optics (14 atoms, 128 k-points, 1 k-point for the optics, 29 empty bands): 12 s on 4 vCPUs (Intel Xeon).", "Together these used 8.7 vCPU-minutes."]}}